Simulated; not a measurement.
{"material": "amorphous Hf₄₀Al₃₁Ta₂₉ oxide", "family": "amorphous high-κ oxides", "design": {"base": "Al", "second": "Ta", "second_percent": 29, "third": "Hf", "third_percent": 40, "fourth": null, "fourth_percent": 0, "nitrogen": 0}, "nominal_atomic_percent": {"Al": 10.37, "Hf": 13.38, "O": 66.56, "Ta": 9.7}, "method": "One cell of this glass, which learned potentials quenched from the melt and DFT then relaxed. One cell's values scatter about the glass's. Springs kept the hot anions from pairing. So fast a quench leaves more disorder than a real glass has, and the composition may really crystallise or unmix. VASP then calculated the cells in r²SCAN+rVV10 at one k-point, without spin. A cell counts as relaxed if no force is over 0.15 eV/Å. A learned potential proposes how the ions follow a strain or a field, and directions in which it slides are pinned. That can leave one cell's modulus a fifth too high. The moduli are Voigt's averages, an upper bound. Neighbours are counted within 1.32 times the cation's usual distance to its three nearest anions, and their means are over the cations. The mean bond length averages each kind of bond's median. The formation energy is from the elements' crystals and molecules, whose runs had their own cutoff and k-meshes, with no correction. The electrons' responses are plain r²SCAN's. The spectrum is of independent electrons on a finer mesh, with the empty bands raised by HSE06's shift. Tauc's line is fitted where α is 30,000 to 200,000 per cm, and no gap is given where it ends well below the cells' lowest transitions. The index is at 633 nm, from ε∞ in a finite field, with that spectrum's dispersion.", "check_against_measurements": {"summary": "Against measurements on dense films and bulk glasses of oxides and oxynitrides, this method's mean error, and its root-mean-square error in a change, were: density 1% low and 5% (45 cases); Young's modulus 18% low and 21% (29 cases); index 1% high and 3% (34 cases); dielectric constant κ 3% low and 37% (76 cases); Tauc gap 13% low and 23% (31 cases, and 1 with no value). Over amorphous materials of all sorts, they were 1% high and 2% for 50 bond lengths, and 1% high and 13% for 53 coordination numbers. No formation energy or thermal conductivity was compared.", "properties": {"density": {"bar": "met", "least_change_taken_as_resolved": "12%"}, "Young's modulus": {"bar": "missed, with an error in a change of 21% (23% among films), against a bar of 11% and 64% for predicting no change", "least_change_taken_as_resolved": "26%"}, "refractive index": {"bar": "missed, with an error in a change of 4.1% among films, against a bar of 3.5% and 19% for predicting no change", "least_change_taken_as_resolved": "7%"}, "dielectric constant κ": {"bar": "missed, with an error in a change of 37% (45% among films), against a bar of 15% and 90% for predicting no change", "least_change_taken_as_resolved": "57%"}, "Tauc gap": {"bar": "missed, with an error in a change of 23%, against a bar of 9% and 39% for predicting no change", "least_change_taken_as_resolved": "26%"}, "mean bond length": {"bar": "missed, with an error in a change of 2.7% among films, against a bar of 2% and 22% for predicting no change", "least_change_taken_as_resolved": "4%"}, "mean coordination number": {"bar": "missed, with an error in a change of 13% (15% among films), against a bar of 10% and 69% for predicting no change", "least_change_taken_as_resolved": "17%"}}}, "atoms_in_the_cell": {"Al": 10, "Hf": 13, "O": 66, "Ta": 10}, "density_g_per_cm3": 7.279, "youngs_modulus_gpa": 113.726, "mean_coordination": 5.515, "mean_bond_length_angstrom": 1.973, "formation_energy_ev_per_atom": -3.352, "static_dielectric_constant": 17.169, "refractive_index": 1.978, "tauc_gap_ev": 5.141, "bulk_modulus_gpa": 83.984, "shear_modulus_gpa": 44.622, "electronic_dielectric_constant": 3.796, "hse06_gap_between_levels_at_gamma_ev": 4.942, "failures": [], "structure_from_the_learned_potential": {"cubic_cell_side_angstrom": 10.841, "positions_angstrom": {"Al": [[6.453, 8.255, 3.011], [6.872, 2.432, 3.496], [4.062, 6.789, 4.206], [5.372, 9.428, 9.919], [0.387, 8.064, 7.772], [1.559, 3.147, 0.326], [2.089, 4.285, 5.221], [3.755, 5.639, 1.182], [9.205, 10.23, 7.086], [9.599, 2.863, 7.471]], "Hf": [[3.821, 7.434, 7.536], [4.361, 3.992, 8.935], [7.109, 7.855, 6.194], [10.317, 5.781, 5.816], [7.828, 5.229, 8.098], [6.378, 6.322, 0.03], [1.059, 4.631, 8.62], [7.579, 1.369, 9.174], [0.963, 5.221, 2.27], [9.842, 1.98, 1.744], [0.032, 0.779, 9.191], [10.13, 6.458, 10.641], [2.533, 10.46, 7.741]], "O": [[3.752, 1.158, 7.601], [7.326, 4.667, 0.918], [1.045, 10.135, 1.155], [2.123, 10.509, 5.41], [0.874, 5.186, 4.242], [4.205, 10.05, 0.222], [0.552, 3.292, 2.034], [0.157, 2.741, 8.546], [4.535, 6.94, 0.327], [6.5, 4.279, 3.568], [3.535, 7.907, 5.546], [0.109, 7.523, 6.154], [1.908, 2.536, 4.985], [1.288, 4.861, 6.642], [3.239, 10.781, 2.717], [9.75, 5.606, 1.789], [5.912, 2.056, 2.055], [7.182, 9.55, 2.067], [7.002, 6.764, 2.18], [4.382, 9.21, 8.461], [4.735, 8.392, 3.384], [7.619, 0.927, 4.032], [8.347, 6.214, 9.83], [4.859, 4.403, 0.437], [9.818, 4.703, 7.505], [9.472, 8.394, 0.404], [10.397, 9.536, 8.199], [0.872, 7.074, 1.214], [5.777, 6.43, 4.774], [9.168, 1.043, 7.815], [10.571, 0.967, 3.499], [1.903, 8.61, 3.41], [9.714, 10.472, 5.41], [5.769, 7.097, 7.412], [2.88, 1.951, 0.757], [10.156, 2.508, 5.816], [5.571, 2.531, 4.813], [7.694, 9.409, 7.158], [8.051, 2.239, 0.22], [2.352, 4.658, 0.953], [8.904, 5.732, 4.331], [9.887, 8.744, 3.199], [5.7, 2.427, 9.73], [9.07, 0.064, 1.782], [8.1, 3.236, 8.433], [0.252, 1.806, 0.111], [6.051, 5.177, 9.168], [3.231, 6.083, 2.797], [2.477, 3.444, 9.489], [6.643, 10.663, 10.106], [6.717, 8.319, 10.498], [0.21, 4.656, 10.506], [2.074, 8.494, 7.792], [1.925, 0.034, 9.614], [7.081, 4.563, 6.326], [8.507, 3.182, 2.786], [0.885, 0.7, 7.206], [8.531, 6.701, 6.816], [3.678, 5.075, 5.129], [9.108, 0.096, 10.08], [4.762, 10.703, 5.288], [3.262, 5.673, 8.397], [6.565, 1.088, 7.368], [0.332, 6.707, 8.925], [4.767, 3.454, 6.995], [7.47, 8.826, 4.39]], "Ta": [[8.126, 5.209, 2.751], [5.118, 1.423, 6.379], [5.59, 4.511, 5.307], [2.767, 0.149, 0.818], [3.423, 9.714, 4.252], [8.714, 10.316, 3.712], [0.564, 8.668, 2.179], [0.562, 1.245, 5.262], [8.115, 9.701, 0.372], [6.317, 3.055, 0.587]]}}, "structure_relaxed_by_dft": {"cubic_cell_side_angstrom": 10.757, "positions_angstrom": {"Al": [[6.387, 8.117, 3.093], [6.843, 2.403, 3.46], [3.971, 6.741, 4.184], [5.323, 9.279, 9.905], [0.432, 8.007, 7.748], [1.614, 3.13, 0.338], [2.05, 4.237, 5.156], [3.735, 5.739, 1.133], [9.121, 10.135, 7.074], [9.461, 2.865, 7.412]], "Hf": [[3.802, 7.318, 7.526], [4.275, 3.816, 8.726], [6.994, 7.842, 6.245], [10.224, 5.75, 5.778], [7.639, 5.205, 7.997], [6.363, 6.241, 0.067], [1.028, 4.589, 8.569], [7.504, 1.342, 9.115], [1.052, 5.239, 2.217], [9.81, 1.981, 1.707], [0.06, 0.773, 9.109], [10.0, 6.374, 10.554], [2.568, 10.405, 7.538]], "O": [[3.741, 1.258, 7.597], [7.519, 4.631, 0.816], [0.995, 10.09, 1.115], [2.015, 10.395, 5.369], [0.858, 5.158, 4.19], [4.131, 9.924, 0.249], [0.628, 3.293, 2.005], [0.074, 2.731, 8.518], [4.479, 6.951, 0.115], [6.46, 4.241, 3.472], [3.501, 7.809, 5.563], [0.167, 7.47, 6.131], [1.916, 2.489, 4.928], [1.233, 4.747, 6.588], [3.127, 10.752, 2.667], [9.763, 5.657, 1.821], [5.952, 1.983, 2.001], [7.157, 9.429, 2.159], [6.94, 6.69, 2.155], [4.496, 9.076, 8.351], [4.644, 8.355, 3.341], [7.55, 0.93, 4.088], [8.212, 6.249, 9.674], [5.063, 4.583, 0.914], [9.671, 4.7, 7.475], [9.461, 8.336, 0.482], [10.356, 9.48, 8.156], [0.936, 7.031, 1.079], [5.74, 6.444, 4.65], [9.086, 1.038, 7.759], [10.472, 0.95, 3.452], [1.811, 8.544, 3.317], [9.631, 10.383, 5.409], [5.757, 6.748, 7.382], [2.991, 1.989, 0.747], [10.049, 2.518, 5.766], [5.493, 2.506, 4.71], [7.61, 9.334, 7.28], [8.033, 2.231, 0.21], [2.412, 4.68, 0.819], [8.833, 5.704, 4.297], [9.774, 8.669, 3.198], [5.575, 2.397, 9.722], [8.95, 0.099, 1.782], [7.94, 3.212, 8.348], [0.382, 1.729, 0.14], [5.934, 4.954, 9.217], [3.121, 6.133, 2.734], [2.427, 3.325, 9.378], [6.558, 10.582, 10.111], [6.708, 8.253, 10.488], [0.161, 4.583, 10.45], [2.117, 8.444, 7.826], [1.984, 0.055, 9.475], [7.076, 4.473, 6.172], [8.502, 3.148, 2.795], [0.911, 0.751, 7.16], [8.441, 6.684, 6.728], [3.628, 5.054, 5.028], [9.04, 0.084, 10.008], [4.606, 10.555, 5.332], [3.194, 5.544, 8.318], [6.508, 1.075, 7.287], [0.334, 6.648, 8.878], [4.714, 3.449, 6.82], [7.375, 8.762, 4.46]], "Ta": [[8.114, 5.155, 2.701], [5.069, 1.397, 6.276], [5.559, 4.497, 5.184], [2.696, 0.199, 0.678], [3.284, 9.626, 4.111], [8.617, 10.221, 3.705], [0.451, 8.589, 2.039], [0.529, 1.236, 5.217], [8.034, 9.643, 0.416], [6.294, 3.09, 0.594]]}}, "run_times": ["melt and quench on the learned potential PET-MAD-S 1.6 (with VASP's single points, to correct its pressure), 6 runs (99 to 101 atoms): 3,480 to 7,638 s each on 4 vCPUs (AMD EPYC, Intel Xeon).", "r²SCAN+rVV10 relaxation in VASP, 6 runs (99 to 101 atoms): 284 to 889 s each on 16 vCPUs (AMD EPYC, Intel Xeon).", "r²SCAN response to a field in VASP, 4 runs (99 to 101 atoms): 1,167 to 2,061 s each on 16 vCPUs (AMD EPYC).", "r²SCAN+rVV10 force constants in VASP, 4 runs (99 to 101 atoms): 542 to 781 s each on 16 vCPUs (AMD EPYC, Intel Xeon).", "r²SCAN+rVV10 elastic constants in VASP, 6 runs (99 to 101 atoms): 642 to 1,543 s each on 16 vCPUs (AMD EPYC, Intel Xeon).", "HSE06 levels in VASP, 4 runs (99 to 101 atoms): 144 to 294 s each on 16 vCPUs (AMD EPYC, Intel Xeon).", "r²SCAN optical spectrum in VASP, 4 runs (99 to 101 atoms): 393 to 650 s each on 16 vCPUs (AMD EPYC, Intel Xeon)."]}